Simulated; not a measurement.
{"formula": "Ca2Cu2Ga", "space_group": "Immm", "property": "Raman spectrum", "method": {"name": "harmonic modes at Γ, from force constants by perturbation theory in r²SCAN", "program": "The DFT code, with our own scripts for the modes and their symmetries", "known_error": "In our tests on 8 metals, half of 23 measured Raman lines were met within 2.1%, but three were 13 to 15% off."}, "notes": ["The lines' areas aren't calculated.", "The k-points can move a metal's low modes far: in our tests a denser mesh raised one by half in one metal, and made a large imaginary one real in another."], "caution": "Some of these results are doubtful; see the notes after them.", "structure": {"cell": {"a": 4.264, "b": 5.358, "c": 8.969}, "sites": [["Ca", "4i", 0, 0, 0.3058], ["Cu", "4g", 0, 0.2529, 0], ["Ga", "2b", 0, 0.5, 0.5]], "relaxed_in": "r²SCAN", "starting_structure": "a calculated one from the Materials Project"}, "values": {"lines_allowed_by_symmetry": 6, "strongest_line_cm-1": null, "strongest_line_percent_of_area": null, "strongest_line_efficiency_1e-9_per_cm_per_sr": null, "total_efficiency_1e-9_per_cm_per_sr": null, "lines": [{"frequency_cm-1": 110, "symmetry": "Ag", "kinetic_energy_and_motion": "Cu 84%, Ca 16%"}, {"frequency_cm-1": 128, "symmetry": "B1g", "kinetic_energy_and_motion": "Cu 100%"}, {"frequency_cm-1": 132, "symmetry": "B3g", "kinetic_energy_and_motion": "Cu 97%"}, {"frequency_cm-1": 173, "symmetry": "B2g", "kinetic_energy_and_motion": "Ca 100%"}, {"frequency_cm-1": 196, "symmetry": "Ag", "kinetic_energy_and_motion": "Ca 84%, Cu 16%"}, {"frequency_cm-1": 210, "symmetry": "B3g", "kinetic_energy_and_motion": "Ca 97%"}], "optical_modes_by_where_symmetry_allows_them": {"Raman": "2Ag + B1g + B2g + 2B3g", "infrared": "2B1u + 2B2u + 2B3u"}}, "ground_state": {"method": "r²SCAN", "program": "dft", "energy_above_hull_meV_per_atom": 0, "magnetic_order": "none"}, "notes_on_the_results": {"notes": ["In r²SCAN the crystal has no gap, so any laser would be in resonance.", "A separate calculation of its harmonic spectrum, by frozen waves, found no imaginary mode at its own wavevectors."]}, "run_times": {"this_property": ["r²SCAN DFPT Γ-point phonons with their ground state (5 atoms, 864 k-points): 4.4 min on 16 vCPUs (AMD EPYC)."]}}